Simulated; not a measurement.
{"formula": "V4O5F7", "space_group": "P1", "property": "magnetic ground state among collinear orders", "method": {"name": "r²SCAN+U (U = 1 eV on V)", "program": "dft", "known_error": "On oxides and halides with a U in our tests, it told rightly whether a magnet has a net moment or is an antiferromagnet in 158 of 184, missed measured ordered moments by 0.3 μB on average, and gave an order to 10 of 11 that really have none. Its competing phases and elements may have used one too. Put on one zero, their energies agreed within 0.13 meV per atom in nine of ten, but about one magnetic run in fifty ended in another state."}, "notes": ["The moments are spins alone, and a site's is that within a sphere whose radius is about 0.4 of its atom's shortest bond.", "A label such as V1 counts that element's sites, in the structure's order.", "In our tests on five chlorides and bromides, the gap in r²SCAN with a U was up to 1.5 eV too narrow. We have tested no fluoride, whose gap may be several eV too narrow.", "A U can give moments to a compound with one d electron that really has none, as it does the metal SrVO₃, and VO₂, whose ions really pair."], "caution": "Some of these results are doubtful; see the notes after them.", "values": {"magnetic_order": "ferromagnetic", "kind_of_order_is_decided_in_this_method": false, "net_moment_μB_per_formula_unit": 3.0, "magnetisation_T": 0.18, "site_moments_μB": {"V1": 0.68, "V2": 0.27, "V3": 0.74, "V4": 0.77, "O1": -0.14, "O2": -0.12, "O3": -0.1, "O4": -0.09, "O5": -0.15}, "list_of_orders": [{"order": "parallel spins", "energy_meV_per_magnetic_atom": 0}, {"order": "spins opposed in none of the V1–V4 pairs at 3.67 Å, all of the V1–V2 pairs at 3.70 Å, all of the V2–V3 pairs at 3.73 Å and all of the V3–V4 pairs at 3.74 Å", "energy_meV_per_magnetic_atom": 0.1}, {"order": "spins opposed in all of the V1–V4 pairs at 3.67 Å, all of the V1–V2 pairs at 3.70 Å, all of the V2–V3 pairs at 3.73 Å and all of the V3–V4 pairs at 3.74 Å", "energy_meV_per_magnetic_atom": 0.7}]}, "structure": {"cell": {"a": 5.134, "b": 5.245, "c": 8.846, "alpha": 74.25, "beta": 89.66, "gamma": 60.5}, "sites": [["V", "1a", 0, 0, 0], ["V", "1a", 0.2282, 0.5279, 0.7519], ["V", "1a", 0.4728, 0.9776, 0.4967], ["V", "1a", 0.7546, 0.4784, 0.2655], ["O", "1a", 0.114, 0.2544, 0.3448], ["O", "1a", 0.1276, 0.2231, 0.9213], ["O", "1a", 0.1779, 0.7164, 0.8826], ["O", "1a", 0.3084, 0.7283, 0.6], ["O", "1a", 0.6545, 0.7648, 0.382], ["F", "1a", 0.2604, 0.2341, 0.6365], ["F", "1a", 0.3022, 0.728, 0.1813], ["F", "1a", 0.6243, 0.2568, 0.4342], ["F", "1a", 0.634, 0.218, 0.8379], ["F", "1a", 0.7499, 0.2347, 0.1354], ["F", "1a", 0.7907, 0.7448, 0.0862], ["F", "1a", 0.8054, 0.7314, 0.6788]], "relaxed_in": "r²SCAN+U (U = 1 eV on V)", "starting_structure": "a calculated one from the Materials Project"}, "ground_state": {"method": "r²SCAN+U", "program": "dft", "energy_above_hull_meV_per_atom": 3}, "notes_on_the_results": {"notes": ["By their coarse meshes of k-points, the list's energies can be several meV off.", "The magnetic order is undecided, since the lowest states are too close to rank with confidence. One of them has opposed spins and no net moment, and the values are for another. The pairs that O or F bridges at over 140° are V–O–V at 3.51 Å (156 to 163°) and 3.70 Å (162°); and V–F–V at 3.67 to 3.87 Å (140 to 153°).", "This is the lowest state found from 34 collinear starts. The list's distances and energies, per magnetic atom, are from rougher runs with fewer k-points, on the structure relaxed from parallel spins. With the full k-points, and relaxed only where that promised a gain, the best other state lies 0.1 meV per magnetic atom higher. The gap depends on the order: in r²SCAN+U and on the same k-points, another state, with opposed spins and no net moment, has a gap that is 0.10 eV wider. The list leaves out further states, from +1.3 up. The atoms that count as magnetic here are 3/4 of the V.", "The electrons with a U may settle in several states, and this is the lowest that a search found in this cell."]}}